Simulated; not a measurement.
{"series": "RuH* + H* → Ru* + H2*, on the clean faces of conductors", "what_changes": "the face", "about": "These values are gathered from the members' own records, and the series may have further members that aren't given here. A pair of members is compared in the methods that have both. The methods disagree on it if two put it in opposite orders, each by more than any stated margin, and it's otherwise too close to tell if one is within that margin. Signs are counted likewise. A percentage is null where the mean size is within the margin. Agreement between methods doesn't show that they're right.", "quantities": [{"quantity": "the reaction's energy, in eV", "methods_and_checks": ["Plane-wave PAW DFT. rev-vdW-DF2 made the structures and vibrations, from starts that learned potentials proposed, and r²SCAN+rVV10, optB88-vdW and RPBE are single points on those structures. optB88-vdW is close kin to rev-vdW-DF2, so their agreement shows little, and RPBE has no dispersion, so it binds large fragments too weakly. A star marks what is adsorbed. Each fragment is alone in its cell on a clean face, where a film that grows is crowded and rough. Energies are electronic, with no zero-point energy unless they say so. Against 9 binding energies of H, O and small molecules on Ru, Rh and Ir, derived from measurements, the mean absolute error was 0.33 eV (29% of the mean size) in rev-vdW-DF2, 0.49 (43%) in r²SCAN+rVV10, 0.33 (29%) in optB88-vdW and 0.29 (25%) in RPBE. In rev-vdW-DF2, all of them were too strong. RPBE's error is mostly that of NH₃ and two alkanes, which it binds too weakly or not at all. In rev-vdW-DF2, 7 differences between them of over 0.2 eV (0.61 on average) were 25% off, and 100% had the right sign. So rev-vdW-DF2 missed our pass mark (0.2 eV and 25%, with differences under 50% off and 85% right in sign). Trends between faces are barely tested. No measured case had a halogen, a precursor or a large ligand, or was on Mo or a compound. In all 26 whole reactions that were checked against tabulated enthalpies (of metal halides, carbonyls and RuO₄), all four methods put the way from the gaseous precursor to the film too far uphill, by a mean 1.6 to 1.9 eV a molecule (47% to 57% of the mean size). Their spread doesn't show this error, and how it's shared among the steps is unknown."], "members": [{"member": "CsCl-type RuSi(110)", "rev-vdW-DF2": 0.35, "r²SCAN+rVV10": 0.15, "optB88-vdW": 0.36, "RPBE": 0.28}, {"member": "Ru(0001)", "rev-vdW-DF2": 0.47, "r²SCAN+rVV10": 0.52, "optB88-vdW": 0.45, "RPBE": 0.45}, {"member": "RuAl(100)", "rev-vdW-DF2": 0.58, "r²SCAN+rVV10": 0.64, "optB88-vdW": 0.58, "RPBE": 0.49}, {"member": "RuAl(110)", "rev-vdW-DF2": 0.14, "r²SCAN+rVV10": 0.26, "optB88-vdW": 0.16, "RPBE": 0.19}], "agreement": {"margin": 0.05, "all methods but RPBE": {"on_each_member's_sign": {"agree": 4, "disagree": 0}, "on_each_pair's_order": {"agree": 5, "disagree": 1}}, "all methods": {"on_each_member's_sign": {"agree": 4, "disagree": 0}, "on_each_pair's_order": {"agree": 4, "disagree": 1, "too_close_to_tell": 1}}, "r²SCAN+rVV10 against rev-vdW-DF2": {"on_each_member's_sign": {"agree": 4, "disagree": 0}, "on_each_pair's_order": {"agree": 5, "disagree": 1}, "mean_difference": 0.0075, "mean_absolute_difference_as_percent_of_the_mean_size": 27.9, "mean_absolute_difference_in_changes_between_members_as_percent_of_their_mean_size": 67.4}, "optB88-vdW against rev-vdW-DF2": {"on_each_member's_sign": {"agree": 4, "disagree": 0}, "on_each_pair's_order": {"agree": 6, "disagree": 0}, "mean_difference": 0.0025, "mean_absolute_difference_as_percent_of_the_mean_size": 3.2, "mean_absolute_difference_in_changes_between_members_as_percent_of_their_mean_size": 9.0}, "RPBE against rev-vdW-DF2": {"on_each_member's_sign": {"agree": 4, "disagree": 0}, "on_each_pair's_order": {"agree": 5, "disagree": 0, "too_close_to_tell": 1}, "mean_difference": -0.0325, "mean_absolute_difference_as_percent_of_the_mean_size": 14.9, "mean_absolute_difference_in_changes_between_members_as_percent_of_their_mean_size": 32.6}}}, {"quantity": "the barrier, as the rise from the reactants to the highest of them, the top and the products, in eV", "methods_and_checks": ["Plane-wave PAW DFT. rev-vdW-DF2 made the structures and vibrations, from starts that learned potentials proposed, and r²SCAN+rVV10, optB88-vdW and RPBE are single points on those structures. optB88-vdW is close kin to rev-vdW-DF2, so their agreement shows little, and RPBE has no dispersion, so it binds large fragments too weakly. A star marks what is adsorbed. Each fragment is alone in its cell on a clean face, where a film that grows is crowded and rough. Energies are electronic, with no zero-point energy unless they say so. Against 15 barriers of small molecules on Ru, Rh, Ir and NiAl, derived from measurements (three are those of functionals that match molecular beams, one of them RPBE), the mean absolute error was 0.41 eV (46% of the mean size) in rev-vdW-DF2, 0.50 (55%) in r²SCAN+rVV10, 0.35 (39%) in optB88-vdW and 0.16 (18%) in RPBE. On average rev-vdW-DF2 put the 7 from the gas 0.56 eV (77%) too low, the 5 splittings on the surface 0.29 eV (31%) too low and the 3 recombinations 0.28 eV (22%) too high. In rev-vdW-DF2, 29 differences between them of over 0.2 eV (0.87 on average) were 58% off, and 86% had the right sign. So rev-vdW-DF2 missed our pass mark (0.2 eV and 25%, with differences under 50% off and 85% right in sign). RPBE met it. Trends between faces are barely tested. No measured case had a halogen, a precursor or a large ligand, or was on Mo or a silicide. In all 26 whole reactions that were checked against tabulated enthalpies (of metal halides, carbonyls and RuO₄), all four methods put the way from the gaseous precursor to the film too far uphill, by a mean 1.6 to 1.9 eV a molecule (47% to 57% of the mean size). Their spread doesn't show this error, and how it's shared among the steps is unknown."], "members": [{"member": "CsCl-type RuSi(110)", "r²SCAN+rVV10": 1.21, "optB88-vdW": 1.35, "RPBE": 1.26}, {"member": "Ru(0001)", "rev-vdW-DF2": 0.6, "r²SCAN+rVV10": 0.65, "optB88-vdW": 0.59, "RPBE": 0.6}, {"member": "RuAl(100)", "rev-vdW-DF2": 0.58, "r²SCAN+rVV10": 0.64, "optB88-vdW": 0.58, "RPBE": 0.49}, {"member": "RuAl(110)", "note": "On the lowest proposed path DFT couldn't converge this step's saddle, so the barrier is only an estimate, which may be too high or too low. ", "r²SCAN+rVV10": 1.01, "optB88-vdW": 0.89, "RPBE": 0.83}]}]}